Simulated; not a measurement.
{"formula": "Ba3Sn2Sb2", "space_group": "C2/m", "property": "band gap", "method": {"name": "HSE06, without phonons or spin–orbit coupling, but for the values that name the coupling", "program": "dft", "known_error": "In our tests on 27 semiconductors to which it gave under 1 eV, HSE06 missed the measured gap by 0.2 eV on average."}, "notes": ["The change that spin–orbit coupling makes to the gap is from HSE06 made self-consistent with it.", "The gap with the coupling is the one to compare with measurement.", "In our tests on 16 gaps under 4 eV, HSE06 with the coupling was 0.2 eV narrower than measured on average, and it can be 1 eV narrower in an ionic crystal.", "Coordinates of k are in the reciprocal axes of the conventional cell."], "caution": "Some of these results are doubtful; see the notes after them.", "structure": {"cell": {"a": 13.076, "b": 4.805, "c": 9.747, "beta": 120.39}, "sites": [["Ba", "2a", 0, 0, 0], ["Ba", "4i", 0.165, 0, 0.6199], ["Sn", "4i", 0.2906, 0, 0.1045], ["Sb", "4i", 0.4581, 0, 0.7012]], "relaxed_in": "r²SCAN+rVV10", "starting_structure": "a calculated one from the Alexandria database"}, "values": {"band_gap_eV": 0.18, "gap_type": "direct", "valence_top_at": "zone-boundary point k = (1, 0, −0.5)", "conduction_bottom_at": "zone-boundary point k = (1, 0, −0.5)", "least_direct_gap_eV": 0.18, "band_gap_with_spin_orbit_eV": 0.05, "least_direct_gap_with_spin_orbit_eV": 0.05}, "ground_state": {"method": "r²SCAN+rVV10", "program": "dft", "energy_above_hull_meV_per_atom": 31, "band_gap_eV": 0.06, "band_gap_with_spin_orbit_eV": 0.0, "magnetic_order": "none"}, "notes_on_the_results": {"notes": ["In so narrow a gap the coupling may have inverted the bands, which this calculation doesn't check."]}, "run_times": {"this_property": ["HSE06 single point with band energies, 12 runs (7 atoms): from 8 s (24 k-points, bands at 5 k-points) to 26 s (72 k-points, bands at 7 k-points) on 16 vCPUs (AMD EPYC), summing to 3.4 min.", "HSE06+SOC single point with band energies, 4 runs (7 atoms, 36 k-points): from 76 s (bands at 2 k-points) to 2.0 min (bands at 5 k-points) on 16 vCPUs (AMD EPYC), summing to 7.2 min.", "Together these used 2.8 vCPU-hours."]}}